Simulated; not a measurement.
{"formula": "KSb(SO4)2", "space_group": "P2_1/c", "property": "spin–orbit splittings at the band edges", "method": {"name": "r²SCAN with spin–orbit coupling", "program": "dft", "known_error": "In our tests on 11 semiconductors with no atom heavier than tellurium, r²SCAN's split-off energies were typically 5% under the measured ones (in Carrier and Wei, arXiv:cond-mat/0403409), while its gaps are usually too narrow, and its spin splittings have had only one test against measurement (Sakano et al., arXiv:1205.3005)."}, "notes": ["The bands, and so the gap, were made self-consistent with spin–orbit coupling, with no atom moved.", "The crystal has an inversion, which with time reversal keeps every level twofold, so no band's spins are split.", "Coordinates of k are in the reciprocal axes of the conventional cell.", "The remaining notes are on the crystal's structure and ground state.", "The gap in r²SCAN is typically 20 to 30% too narrow, by our tests."], "values": {"r²SCAN_gap_without_the_coupling_eV": 4.88, "r²SCAN_gap_with_the_coupling_eV": 4.81, "valence_top_at": "near k = (0.42, 0, −0.33)", "conduction_bottom_at": "near k = (0.5, 0.42, 0)", "valence_spin_splitting_meV": 0, "valence_spin_splitting_coefficient_α_eV_Å": 0, "conduction_spin_splitting_meV": 0, "conduction_spin_splitting_coefficient_α_eV_Å": 0}, "structure": {"cell": {"a": 10.673, "b": 7.284, "c": 8.863, "beta": 91.33}, "sites": [["K", "4e", 0.1106, 0.1652, 0.3161], ["Sb", "4e", 0.3718, 0.7153, 0.699], ["S", "4e", 0.1478, 0.6942, 0.4293], ["S", "4e", 0.3808, 0.2042, 0.0779], ["O", "4e", 0.0389, 0.6873, 0.9319], ["O", "4e", 0.1351, 0.5401, 0.3275], ["O", "4e", 0.1853, 0.635, 0.5862], ["O", "4e", 0.2607, 0.6849, 0.8819], ["O", "4e", 0.2647, 0.196, 0.5801], ["O", "4e", 0.381, 0.0625, 0.209], ["O", "4e", 0.4059, 0.1115, 0.9363], ["O", "4e", 0.4896, 0.1729, 0.6203]], "relaxed_in": "r²SCAN", "starting_structure": "a calculated one from the Materials Project"}, "ground_state": {"method": "r²SCAN", "program": "dft", "energy_above_hull_meV_per_atom": 0, "magnetic_order": "none"}, "notes_on_the_results": {"notes": ["Without the coupling, neither edge is a threefold level that lies clear of the other bands, so no split-off energy is given."]}, "run_times": {"this_property": ["r²SCAN+SOC single point with band energies (48 atoms, 18 k-points, with a search for the band edges over many further k-points): 45 s on 16 vCPUs (AMD EPYC)."]}}